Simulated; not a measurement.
{"formula": "Cs2DyCl5", "space_group": "Pnma", "property": "surface energy and band edges", "of": {"face": "(1 0 1)", "termination": "2 Cl, with Cs at 0.39 Å beneath it as cut"}, "method": {"name": "r²SCAN+rVV10 on a slab", "program": "our DFT code"}, "notes": ["The cut breaks 12.1 Cs–Cl (3.43 to 3.66 Å) bonds per nm², for the two new faces together.", "The slab is bare and stoichiometric. A learned potential (PET-OMat) chose its cut and starting positions, from which r²SCAN+rVV10 relaxed it.", "The remaining notes are on the crystal's structure and ground state.", "Dy is calculated as trivalent, with its 4f electrons held in the core, so their moment and levels are left out. Its PAW file is pslibrary's, regenerated with an added f projector that was set by agreement with VASP.", "The gap in r²SCAN+rVV10 is usually too narrow, but the 4f levels that are left out, above all Pr's and Tb's, can really lie inside a wide gap, and make the real one narrower still."], "caution": "Some of these results are doubtful; see the notes after them.", "structure": {"cell": {"a": 9.359, "b": 7.399, "c": 15.139}, "sites": [["Cs", "4c", 0.029, 0.25, 0.2087], ["Cs", "4c", 0.3299, 0.25, 0.9157], ["Dy", "4c", 0.3162, 0.25, 0.5668], ["Cl", "4a", 0, 0, 0], ["Cl", "4c", 0.205, 0.25, 0.4075], ["Cl", "4c", 0.4837, 0.25, 0.7029], ["Cl", "8d", 0.1577, 0.5093, 0.6204]], "relaxed_in": "r²SCAN+rVV10", "starting_structure": "a measured one from the Crystallography Open Database", "slab": {"atoms": 64, "thickness_A": 15.9, "surface_cell": {"a": 7.4, "b": 17.8, "gamma": 90.0}}}, "values": {"surface_energy_J_per_m2": null, "ionisation_energy_eV": null, "electron_affinity_eV": null}, "ground_state": {"method": "r²SCAN+rVV10", "program": "our DFT code", "energy_above_hull_meV_per_atom": 0, "magnetic_order_without_4f_moments": "none"}, "notes_on_the_results": {"notes": ["More than 3.5 Å below the face, neighbouring atoms move 0.6 Å against each other as the slab relaxes, so it may no longer be a piece of this crystal. So its figures are unreliable, and none is given as a value."], "on_the_method": {"known_error": "None applies, since it gives no value."}}, "run_times": {"this_property": ["The learned potential PET-OMat, first guess at the structure, which DFT may not use (32 atoms): 11 s on 4 vCPUs (Intel Xeon).", "The learned potential PET-OMat, screening and relaxations of candidate slabs, 3 runs (at most 128 atoms): from 1.9 min (1 face) to 10 min (13 faces) on 16 vCPUs (AMD EPYC), summing to 16 min.", "Our DFT code, r²SCAN+rVV10 relaxation in a fixed cell, 6 runs (cell with vacuum): from 57 s (32 atoms, 6 k-points, 5 steps) to 3.5 min (96 atoms, 6 k-points, 5 steps) on 16 vCPUs (Intel Xeon), summing to 11 min.", "Our DFT code, r²SCAN+rVV10 single point, 10 runs: from 12 s (32 atoms, 18 k-points) to 2.6 min (96 atoms, 6 k-points, cell with vacuum) on 16 vCPUs, summing to 7.5 min.", "Our DFT code, r²SCAN+rVV10 single point (32 atoms, 4 k-points, cell with vacuum): 51 s on 4 vCPUs (Intel Xeon).", "Our DFT code, r²SCAN+rVV10 single point with band energies, 2 runs (bands at 14 k-points, cell with vacuum): 3.2 min (64 atoms, 9 k-points) and 6.2 min (96 atoms, 6 k-points) on 16 vCPUs (Intel Xeon).", "Our DFT code, r²SCAN+rVV10 single point with band energies (32 atoms, 8 k-points, bands at 1 k-point): 56 s on 4 vCPUs (Intel Xeon).", "Our DFT code, HSE06 single point with band energies (32 atoms, 4 k-points, bands at 2 k-points): 3.0 min on 32 vCPUs (Intel Xeon).", "Our DFT code, HSE06 single point (32 atoms, 4 k-points, cell with vacuum): 6.9 min on 16 vCPUs (Intel Xeon).", "Our DFT code, HSE06 single point (64 atoms, 2 k-points, cell with vacuum): 15 min on 32 vCPUs (Intel Xeon).", "Together these used 23 vCPU-hours.", "These runs were for 4 cuts of its faces together."]}}